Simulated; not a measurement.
{"formula": "KLiSe2", "space_group": "I-42d", "property": "relaxed structure and formation energy", "method": {"name": "r²SCAN+rVV10", "program": "dft"}, "notes": ["A learned potential took the relaxation's first steps, and DFT finished it. No distortion of lower symmetry was looked for, except any that an order of spins or orbitals brings, so the crystal may be unstable against one.", "The hull is built from a list of measured and predicted phases of these elements, in the same method. Most of those were relaxed by a learned potential and then loosely by DFT, which in a few left the potential's cell as it was.", "The formation energy is relative to bcc K, bcc Li and trigonal Se.", "Our list of phases has no other structure of this formula, so none was compared."], "caution": "Some of these results are doubtful; see the notes after them.", "values": {"formation_energy_eV_per_atom": -1.016, "energy_above_hull_meV_per_atom": 115, "cohesive_energy_eV_per_atom": 3.0, "band_gap_eV": 0.0, "states_at_fermi_level_per_eV_per_atom": 0.14, "unenhanced_sommerfeld_coefficient_mJ_per_K2_per_mol_of_atoms": 0.32, "density_g_per_cm3": 3.01, "volume_Å3_per_atom": 28.13, "magnetic_order": "none", "dimensions_of_bonding": 3, "is_polar": false, "nearest_neighbours_Å": {"Li–Se": 2.45, "K–Se": 3.35}, "neighbours": {"K": "8 Se (4 at 3.35 and 4 at 3.82 Å) and 4 Li at 3.71 Å", "Li": "4 Se at 2.45 Å [LiSe₄, with angles of 67 and 134°]", "Se": "2 Li at 2.45 Å (165° apart), 2 Se at 2.70 Å and 4 K (2 at 3.35 and 2 at 3.82 Å)"}, "lowest_mixture_of_other_formulas": [{"formula": "K2Se3", "space_group": "Cmc2_1", "share_of_atoms": 0.625, "formation_energy_eV_per_atom": -0.957, "structure_is_from": "the Materials Project"}, {"formula": "Li2Se", "space_group": "Fm-3m", "share_of_atoms": 0.375, "formation_energy_eV_per_atom": -1.42, "structure_is_from": "the Materials Project"}], "energy_above_that_mixture_meV_per_atom": 115}, "structure": {"cell": {"a": 5.242, "c": 16.384}, "sites": [["K", "4a", 0, 0, 0], ["Li", "4b", 0, 0, 0.5], ["Se", "8d", 0.4389, 0.25, 0.125]], "relaxed_in": "r²SCAN+rVV10", "before_relaxation": {"source": "a calculated one from the Alexandria database", "space_group": "I-42d", "cell": {"a": 5.309, "c": 16.621}, "sites": [["K", "4a", 0, 0, 0], ["Li", "4b", 0, 0, 0.5], ["Se", "8d", 0.4387, 0.25, 0.125]]}}, "notes_on_the_results": {"notes": ["The states at the Fermi level are averaged over about 0.1 eV. Its bands overlap so little that this average may be what gives it most of them, so they and the Sommerfeld coefficient are only rough.", "Through its 4 Se, Li shares corners with 4 Li (Li–Se–Li 165°). That count leaves out K.", "Weak moments appear on a coarse mesh of k-points, but not on the finest.", "It has no gap, as the valence and conduction bands overlap, by at least 0.03 eV.", "Its bands, in r²SCAN+rVV10, touch or overlap only slightly, and that functional can close a real gap."], "on_the_method": {"known_error": "On compounds with a large volume per atom in our tests, it missed measured formation enthalpies by 0.06 eV per atom and volumes by 1.7% on average. Its competing phases and elements may have used any of our builds. Put on one zero, their energies agreed within 0.13 meV per atom in nine of ten, but about one magnetic run in fifty ended in another state."}}, "run_times": {"relaxation_and_ground_state": ["The learned potential PET-MAD, first guess at the structure, which DFT may not use (8 atoms): 19 s on 4 vCPUs (AMD EPYC).", "r²SCAN+rVV10 single point, 5 runs (8 atoms): from 14 s (147 k-points, light settings) to 28 s (147 k-points, spin-polarised, light settings) on 4 vCPUs (Intel Xeon), summing to 1.7 min.", "r²SCAN+rVV10 single point, 2 runs (8 atoms, 392 k-points, spin-polarised): 8 to 24 s each on 16 vCPUs.", "r²SCAN+rVV10 relaxation, 2 runs (8 atoms, 200 k-points, spin-polarised, 5 steps): 13 to 55 s each on 16 vCPUs (Intel Xeon).", "r²SCAN+rVV10 single point with band energies, 2 runs (8 atoms, 243 k-points): 13 s (bands at 111 k-points) and 21 s (bands at 349 k-points) on 16 vCPUs (Intel Xeon).", "r²SCAN+rVV10 single point with band energies (8 atoms, 243 k-points, bands at 25 k-points): 26 s on 4 vCPUs (Intel Xeon).", "Together these used 46 vCPU-minutes."]}}